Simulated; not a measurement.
{"formula": "AgMn2InTe4", "space_group": "I-42m", "property": "lattice thermal conductivity", "of": {"temperature_K": 600}, "method": {"name": "the phonons' Boltzmann equation with three-phonon, four-phonon and isotope scattering but none by spins, and wave-like tunnelling between branches, on forces from r²SCAN+rVV10", "program": "The DFT code, phono3py 4.13 and FourPhonon 1.3, with our own scripts for the force constants", "known_error": "In our tests near 300 K, some in PBEsol, crystals that were too anharmonic for this method or had imaginary modes came out at 0.3 to 4 times the measured value."}, "notes": ["The crystal is taken as perfectly ordered, and any mixing of its elements on one kind of site, as in a solid solution, would usually lower the conductivity, and greatly if their masses differ widely.", "The forces are those of the antiferromagnetic state that was calculated, at 0 K. Heat that the spins carry is left out, and so is their scattering of phonons. That scattering would lower the lattice's part, above all where the spins are disordered. In our test at 300 K, MnF₂, MnO and MnTe, and NiO and Fe₂O₃ with a U, came out at 0.7 to 1.4 times their measured conductivities, but Cr₂O₃ at 3.4 times.", "Wavevectors q are in the reciprocal axes of the conventional cell.", "The values leave out spin–orbit coupling.", "The remaining notes are on the crystal's structure and ground state.", "Without a U, the gap in r²SCAN+rVV10 of a compound with moments on an open d shell can be several times too narrow.", "With spin–orbit coupling a gap in r²SCAN+rVV10 is usually too narrow, so it needn't be nearer the real one than the gap without.", "r²SCAN+rVV10 can choose the wrong magnetic order, or give one to a crystal that really has none."], "caution": "Some of these results are doubtful; see the notes after them.", "values": {"conductivity_W_per_m_K": null}, "structure": {"cell": {"a": 6.384, "c": 12.572}, "sites": [["Ag", "2a", 0, 0, 0], ["Mn", "4d", 0, 0.5, 0.25], ["In", "2b", 0, 0, 0.5], ["Te", "8i", 0.2485, 0.2485, 0.1302]], "relaxed_in": "r²SCAN+rVV10", "starting_structure": "a calculated one from the Materials Project"}, "ground_state": {"method": "r²SCAN+rVV10", "program": "dft", "energy_above_hull_meV_per_atom": 14, "magnetic_order": "antiferromagnetic"}, "notes_on_the_results": {"notes": ["The conductivity isn't settled, since in displacements as large as thermal motion's at 600 K the cubic forces are 34.2% of the harmonic ones, and we trust force constants of the lattice at rest only up to 30%. Its phonons' widths are on average 5.8% of their frequencies. The fitted force constants give no imaginary phonon.", "The solution itself came to 1.03 W/(m K), as a mean over directions. That and the figures below may be far off, and count as no values. In our tests, crystals that were too anharmonic mostly came out at 0.4 to 0.9 times their measured conductivities, but CuI at 4 times. The force constants were fitted to the forces in 140 randomly displaced supercells, with Born charges found by perturbation theory with PBEsol+U, on the crystal as relaxed in that, with a U of 3.9 eV on Mn.", "By direction, the solution came to 1.04 W/(m K) in the plane of a and b, and 1.01 along c.", "The heat capacity is 1.28 MJ/(m³ K). In displacements as large as classical thermal motion's, the cubic forces are 34% of the harmonic ones. The strongest bonds set that figure, which says little of a loosely held atom. Over all the modes, most of which carry little heat, the phonons' widths are on average 5.8% of their frequencies, and would be 2.2% without four-phonon scattering. Four-phonon collisions make 43% of the scattering of those that carry the heat.", "Half of the heat is carried by phonons below 20 cm⁻¹, and nine tenths below 64, in a spectrum that reaches 206 and whose widest gap runs from 137 to 164. Half is carried by free paths of over 42 nm, in modes that hold 0.55% of the heat capacity. Half is carried by phonons that are faster than 1.5 km/s, and half by those that live longer than 23 ps. These medians follow whichever modes still carry the heat, so more scattering can raise them.", "By frequency, in steps of 10 cm⁻¹ from zero, the shares of the heat are 14, 35, 23, 5, 7, 5, 3, 2 and 2%, with 4% above 90. By branch, counted from the lowest at each wavevector, the first 6 carry 33, 27, 16, 1, 3 and 1%, and the other 18 together 19%.", "These are the 8 modes with the largest shares of the heat on this mesh of 1,210 wavevectors, each with its number of equivalent wavevectors, its frequency, speed and lifetime, and their joint share: branch 3 at q = (1/11, 0, 0), ×4, 15 cm⁻¹, 3.1 km/s, 51 ps, 5.0%; branch 1 at q = (1/11, 0, 0), ×4, 8 cm⁻¹, 1.6 km/s, 180 ps, 4.9%; branch 2 at q = (1/11, 0, 1/5), ×8, 13 cm⁻¹, 1.8 km/s, 62 ps, 3.6%; branch 3 at q = (0, 0, 1/5), ×2, 16 cm⁻¹, 3.1 km/s, 61 ps, 3.4%; branch 2 at q = (1/11, 0, 0), ×4, 8 cm⁻¹, 1.7 km/s, 110 ps, 3.1%; branch 1 at q = (1/11, 0, 1/5), ×8, 8 cm⁻¹, 1.2 km/s, 110 ps, 2.8%; branch 3 at q = (1/11, 0, 1/5), ×8, 24 cm⁻¹, 3.1 km/s, 15 ps, 2.8%; branch 1 at q = (2/11, 1/11, 1/5), ×16, 16 cm⁻¹, 1.5 km/s, 38 ps, 2.3%. The modes nearest Γ also stand for the longer waves that the mesh misses, so their shares, and those of the lowest frequencies, depend on the mesh. The four-phonon rates are sampled at random, so the lifetime and share of a mode that is scattered mostly that way can be far off.", "It would be 93% higher without four-phonon scattering, the same with one isotope of each element, and the same by relaxation times, which treat every collision as resisting the flow. The rise without four-phonon scattering is more than those collisions' share suggests, partly since it rests on modes with little other scattering, which are sampled coarsely. Tunnelling between modes gives 11% of it, or 0.11 W/(m K), which is left out of the shares of the heat above. Our own correction for the longest sound waves, which phono3py's mesh samples poorly, gives 13% of the conductivity. In grains of 100 nm, whose walls scatter every phonon, it is 0.72 W/(m K), or 70% as much. That includes 0.11 W/(m K) of tunnelling, which was calculated again with the walls' scattering added to the modes' widths. Of the heat in those grains, tunnelling aside, half is carried below 24 cm⁻¹ and nine tenths below 77, and the lowest three branches carry 64%. With tunnelling, the conductivity within such a grain is 0.73 W/(m K) along a, 0.73 along b and 0.71 along c. Tunnelling isn't calculated again for the mean values without four-phonon scattering and with one isotope of each element, but is held at 0.11 W/(m K).", "By the fitted force constants, the lowest optical mode at Γ is 35 cm⁻¹, moving the atoms mostly perpendicular to c, with 51% of its kinetic energy on Te, 32% on Ag and 16% on Mn; and the lowest mode of the waves that double the cell, at q = (1/2, 1/2, 0), is 26 cm⁻¹, moving the atoms mostly perpendicular to c, with 46% of its kinetic energy on Te, 36% on Ag and 18% on In. Under 40 cm⁻¹ the fit can be off by tens of cm⁻¹, and can hide a weak instability. A mode can be low because its atoms are heavy, so these shares needn't show which atom is held most loosely.", "At 600 K its phonons are strongly damped. Heat then also shifts their frequencies, which is left out, and can change the value by a third or more.", "A separate calculation of its harmonic spectrum, by frozen waves, found no imaginary mode at its own wavevectors."]}, "run_times": {"this_property": ["Drawing of randomly displaced supercells: 1 s on 4 vCPUs (AMD EPYC).", "r²SCAN+rVV10 single point, 144 runs (spin-polarised): from 9 s (24 atoms, 9 k-points) to 48 s (40 atoms, 12 k-points) on 16 vCPUs (AMD EPYC), summing to 57 min.", "PBEsol+U single point, 2 runs (8 atoms, spin-polarised): 9 s (32 k-points) and 19 s (147 k-points) on 4 vCPUs (AMD EPYC).", "PBEsol+U relaxation (8 atoms, 32 k-points, spin-polarised, 5 steps): 18 s on 4 vCPUs (AMD EPYC).", "PBEsol+U single point with band energies, 2 runs (8 atoms, 147 k-points, spin-polarised): 18 s (bands at 3 k-points) and 45 s (bands at 49 k-points) on 4 vCPUs (AMD EPYC).", "PBEsol+U DFPT permittivity and Born charges with their ground state (8 atoms, 5×5×5 k-mesh, 7×7×7 k-mesh for the density and further k-points of its own for the field's response, spin-polarised): 3.0 min on 16 vCPUs (AMD EPYC).", "phono3py and FourPhonon, phonon Boltzmann transport with three-phonon scattering and randomly sampled four-phonon processes, after a fit of force constants to given forces (8 atoms, 1,210 three-phonon q-points): 2.5 min on 16 vCPUs (AMD EPYC).", "Together these used 17 vCPU-hours."]}}